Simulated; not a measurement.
{"formula": "Pb3SbBr3", "space_group": "P2_1/m", "property": "phonon spectrum", "method": {"name": "harmonic phonons by finite displacements in r²SCAN+rVV10", "program": "The DFT code for the forces and phonopy 4.13 for the interpolation, with our own scripts for the force constants and sums", "known_error": "In our tests of r²SCAN on insulators without moments, the highest optical frequency at Γ, without any longitudinal shift, was typically 1.3% from the measured one (91 crystals) and the entropy at 298 K 1.2% (62), with nine in ten within about 6 and 4%, but one soft polar mode was 30% too low."}, "notes": ["The force constants are from frozen waves at 8 distinct wavevectors, on a superlattice that is at least 9 Å across.", "The LO–TO splitting is from Born charges and ε∞ found by perturbation theory with r²SCAN.", "The optical frequencies at Γ are without the shift of the longitudinal modes.", "The sums over the modes are given whether or not the crystal survives to each temperature, and leave out anharmonicity and thermal expansion.", "An instability between the calculated wavevectors could be missed, as could a weak one to a uniform strain.", "The Debye temperature is that of a Debye spectrum with the same mean frequency, and can lie far from the usual one, which rests on the sound waves.", "The dispersion's lines are in the reciprocal axes of the conventional cell, and run from Γ up to the wave that doubles the primitive cell. A point with * is interpolated, which is least sure for the lowest branches, and can make a real mode imaginary. At ζ = 0 the longitudinal modes have their shift for that direction. On a superlattice under 10 Å across, a low mode with * can be off by half or more, as one was in our test of HfVGe.", "Wavevectors q are in the reciprocal axes of the conventional cell.", "The vibrations are calculated without spin–orbit coupling, which can shift them with such heavy atoms.", "The remaining notes are on the crystal's structure and ground state.", "The ground state's two gaps alone don't show whether spin–orbit coupling has inverted the bands.", "Without spin–orbit coupling, the gap in r²SCAN+rVV10 of a compound of Pb, Bi or Po can be far wider than the real one, as it is in PbTe and Bi₂Te₃.", "With spin–orbit coupling a gap in r²SCAN+rVV10 is usually too narrow, unless the bands are inverted, so it needn't be nearer the real one than the gap without."], "caution": "Some of these results are doubtful; see the notes after them.", "values": {"has_imaginary_modes": null, "highest_frequency_cm-1": 144, "optical_frequencies_at_gamma_cm-1": [16, 19, 28, 28, 29, 30, 39, 42, 44, 54, 59, 60, 60, 60, 66, 67, 69, 71, 72, 75, 77, 83, 84, 87, 90, 93, 94, 95, 96, 99, 105, 114, 116, 119, 119, 124, 126, 130, 132], "highest_longitudinal_frequency_at_gamma_cm-1": 140, "frequencies_at_zone_boundary_cm-1": {"q = (0, 0, 1/2)": [7, 9, 14, 20, 24, 26, 28, 30, 31, 32, 47, 49, 56, 57, 58, 59, 60, 64, 67, 69, 71, 74, 75, 78, 83, 84, 88, 88, 93, 95, 98, 100, 103, 112, 115, 116, 119, 122, 127, 129, 131, 138], "q = (1/2, 0, 0)": [14, 16, 20, 22, 26, 33, 33, 33, 38, 40, 45, 48, 55, 58, 58, 58, 60, 61, 71, 72, 75, 77, 81, 83, 89, 89, 89, 93, 93, 95, 99, 101, 101, 113, 115, 116, 121, 121, 126, 132, 134, 136], "q = (1/2, 0, 1/2)": [15, 15, 21, 23, 25, 33, 33, 38, 39, 42, 46, 47, 56, 57, 57, 57, 60, 62, 69, 72, 74, 77, 82, 83, 85, 88, 90, 93, 94, 96, 96, 100, 103, 113, 113, 116, 119, 123, 132, 132, 135, 136], "q = (0, 1/2, 0)": [25, 25, 30, 30, 32, 32, 35, 35, 38, 38, 50, 50, 56, 56, 58, 58, 61, 61, 70, 70, 72, 72, 80, 80, 86, 86, 87, 87, 89, 89, 98, 98, 102, 102, 114, 114, 116, 116, 125, 125, 135, 135], "q = (0, 1/2, 1/2)": [26, 26, 30, 30, 33, 33, 35, 35, 38, 38, 50, 50, 57, 57, 58, 58, 61, 61, 67, 67, 72, 72, 78, 78, 84, 84, 86, 86, 93, 93, 95, 95, 106, 106, 110, 110, 115, 115, 129, 129, 135, 135], "q = (1/2, 1/2, 1/2)": [26, 26, 33, 33, 35, 35, 39, 39, 45, 45, 50, 50, 55, 55, 57, 57, 60, 60, 74, 74, 75, 75, 77, 77, 79, 79, 86, 86, 91, 91, 92, 92, 107, 107, 114, 114, 120, 120, 125, 125, 134, 134], "q = (1/2, 1/2, 0)": [30, 30, 31, 31, 31, 31, 39, 39, 43, 43, 52, 52, 57, 57, 58, 58, 60, 60, 72, 72, 76, 76, 78, 78, 84, 84, 86, 86, 89, 89, 96, 96, 103, 103, 112, 112, 119, 119, 126, 126, 133, 133]}, "dispersion_cm-1": {"(ζ, 0, 0)": {"ζ = 0": [0, 0, 0, 16, 19, 27, 27, 29, 31, 39, 43, 44, 54, 59, 60, 60, 60, 66, 67, 69, 71, 72, 77, 83, 84, 87, 90, 93, 94, 94, 96, 97, 103, 114, 116, 118, 119, 119, 124, 130, 132, 134], "ζ = 1/4*": [8, 15, 16, 19, 26, 28, 30, 32, 36, 38, 41, 46, 55, 58, 58, 59, 59, 64, 68, 72, 76, 77, 78, 84, 85, 85, 89, 92, 93, 95, 95, 100, 103, 115, 115, 118, 119, 121, 125, 131, 133, 135], "ζ = 1/2": [14, 16, 20, 22, 26, 33, 33, 33, 38, 40, 45, 48, 55, 58, 58, 58, 60, 61, 71, 72, 75, 77, 81, 83, 89, 89, 89, 93, 93, 95, 99, 101, 101, 113, 115, 116, 121, 121, 126, 132, 134, 136]}, "(0, ζ, 0)": {"ζ = 0": [0, 0, 0, 16, 19, 27, 27, 29, 31, 39, 42, 44, 59, 60, 60, 60, 61, 67, 69, 71, 72, 75, 77, 83, 84, 87, 90, 93, 94, 95, 96, 99, 104, 105, 114, 119, 119, 124, 126, 130, 132, 140], "ζ = 1/4*": [21, 22, 26, 30, 33, 38, 39, 41, 46, 48, 50, 51, 53, 59, 59, 60, 67, 70, 73, 74, 75, 78, 78, 79, 83, 84, 85, 87, 88, 91, 92, 94, 97, 104, 110, 114, 116, 121, 122, 125, 131, 143], "ζ = 1/2": [25, 25, 30, 30, 32, 32, 35, 35, 38, 38, 50, 50, 56, 56, 58, 58, 61, 61, 70, 70, 72, 72, 80, 80, 86, 86, 87, 87, 89, 89, 98, 98, 102, 102, 114, 114, 116, 116, 125, 125, 135, 135]}, "(0, 0, ζ)": {"ζ = 0": [0, 0, 0, 16, 19, 27, 27, 29, 31, 39, 43, 44, 54, 60, 60, 60, 60, 66, 67, 71, 72, 73, 77, 78, 83, 86, 90, 91, 93, 94, 96, 96, 104, 114, 115, 116, 119, 119, 126, 130, 132, 138], "ζ = 1/4*": [4, 9, 10, 18, 22, 24, 29, 29, 31, 38, 43, 47, 55, 59, 59, 60, 61, 65, 68, 69, 71, 74, 76, 79, 83, 85, 87, 90, 92, 96, 97, 99, 103, 113, 116, 116, 119, 121, 126, 130, 131, 138], "ζ = 1/2": [7, 9, 14, 20, 24, 26, 28, 30, 31, 32, 47, 49, 56, 57, 58, 59, 60, 64, 67, 69, 71, 74, 75, 78, 83, 84, 88, 88, 93, 95, 98, 100, 103, 112, 115, 116, 119, 122, 127, 129, 131, 138]}}, "density_of_states": {"bin_width_cm-1": 10, "percent_of_modes": [0, 2, 7, 11, 7, 11, 6, 12, 12, 9, 5, 7, 6, 5, 1]}, "mean_frequency_cm-1": 75, "mean_frequency_by_element_cm-1": {"Pb": 58, "Sb": 107, "Br": 81}, "debye_temperature_of_the_mean_frequency_K": 144, "widest_gap_cm-1": 0, "zero_point_energy_meV_per_atom": 13.9, "vibrational_free_energy_meV_per_atom": {"50 K": 11, "100 K": 0, "200 K": -38, "298 K": -87, "600 K": -285, "1000 K": -607}, "vibrational_entropy_J_per_K_mol_atoms": {"50 K": 13.6, "100 K": 27.5, "200 K": 43.8, "298 K": 53.5, "600 K": 70.8, "1000 K": 83.6}, "isochoric_heat_capacity_J_per_K_mol_atoms": {"50 K": 17.0, "100 K": 22.4, "200 K": 24.2, "298 K": 24.6, "600 K": 24.9, "1000 K": 24.9}, "isochoric_specific_heat_at_298_K_J_per_g_K": 0.175, "mean_on_site_force_constant_N_per_m": {"Pb": 51, "Sb": 90, "Br": 34}, "rms_displacement_along_one_axis_at_298_K_Å": null, "rms_displacement_along_one_axis_at_0_K_Å": null, "rms_displacement_by_axis_at_298_K_Å": null}, "structure": {"cell": {"a": 8.814, "b": 4.565, "c": 12.359, "beta": 100.67}, "sites": [["Pb", "2e", 0.0798, 0.25, 0.381], ["Pb", "2e", 0.217, 0.25, 0.8963], ["Pb", "2e", 0.6013, 0.25, 0.3692], ["Sb", "2e", 0.1627, 0.25, 0.6409], ["Br", "2e", 0.0174, 0.25, 0.1217], ["Br", "2e", 0.5454, 0.25, 0.1225], ["Br", "2e", 0.6613, 0.25, 0.6269]], "relaxed_in": "r²SCAN+rVV10", "starting_structure": "a calculated one from the Alexandria database"}, "ground_state": {"method": "r²SCAN+rVV10", "program": "dft", "energy_above_hull_meV_per_atom": 29, "magnetic_order": "none"}, "notes_on_the_results": {"notes": ["The zone's boundary is listed only where a wave doubles the cell. The softest mode there has 58% of its kinetic energy on Pb and 39% on Br.", "The spectrum has no gap wider than 6 cm⁻¹.", "A mode at Γ or on the zone's boundary is too soft, beside the calculation's noise, to be sure of its frequency or that it's real, so the displacements are unsettled and may be far off, and the sums at 50 to 200 K are less sure than the rest.", "The remaining notes are on the crystal's structure and ground state.", "The crystal's relaxation moved far from the starting structure."]}, "run_times": {"this_property": ["r²SCAN+rVV10 single point, 120 runs: from 15 s (14 atoms, 144 k-points) to 4.3 min (28 atoms, 72 k-points) on 16 vCPUs, summing to 1.8 h.", "r²SCAN DFPT permittivity and Born charges with their ground state (14 atoms, 48 k-points, further k-points of its own for the field's response): 2.1 min on 16 vCPUs (Intel Xeon).", "phonopy, phonon spectrum and thermal properties from given force constants (14 atoms): 3 s on 4 vCPUs (AMD EPYC).", "phonopy, phonon density of states from given force constants (14 atoms): 2 s on 4 vCPUs (AMD EPYC).", "phonopy, phonon dispersion from given force constants (14 atoms): 2 s on 4 vCPUs (AMD EPYC).", "Together these used 30 vCPU-hours."]}}